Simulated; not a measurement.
{"formula": "Pd5Cu2Sn", "space_group": "I4/mmm", "property": "optical response and colour of a metal", "method": {"name": "r²SCAN", "program": "dft", "known_error": "In our tests on 21 metals, its reflectance near 633 nm missed the measured one by 4 percentage points in the median, but by 19 to 28 in copper, TiN and AuAl₂, and in an earlier test by 38 in VN."}, "notes": ["The spectrum is that of independent particles, without local fields or spin–orbit coupling. The free electrons' damping isn't calculated, but taken as 0.1 eV. The transitions between bands are smeared by 0.1 eV, and their lifetimes, which would smooth peaks and dips, are left out.", "A reflectance is a flat surface's at normal incidence, and the colour is that of its mirror reflection in daylight. They and ε are means over polarisations. The film is free-standing and has that mean ε, and the sunlight is AM1.5G. The sphere is far smaller than the wavelength, and a value for a range is a mean over photon energy.", "r²SCAN puts the filled d bands of Cu too high, so any transitions from them begin too low, in a true metal by some tenths of an eV.", "The lowest plasmon is taken as the first energy at which ε₁ rises through zero with an ε₂ under 2, or under 5 if that zero is sharp."], "structure": {"cell": {"a": 6.363, "c": 5.864}, "sites": [["Pd", "2a", 0, 0, 0], ["Pd", "8f", 0.25, 0.25, 0.25], ["Cu", "4c", 0, 0.5, 0], ["Sn", "2b", 0, 0, 0.5]], "relaxed_in": "r²SCAN", "starting_structure": "a calculated one from the Alexandria database"}, "values": {"unscreened_plasma_energy_of_free_electrons_eV": 3.93, "polarisation_of_plasmon_and_onset": "none, as they are those of the mean ε", "lowest_plasmon_eV": null, "interband_onset_eV": null, "reflectance_percent": {"450 nm": 51, "550 nm": 59, "633 nm": 62, "650 nm": 63}, "permittivity_at_633_nm": {"ε1": -8.1, "ε2": 17}, "interband_ε2": {"0.5 eV": 66, "0.75 eV": 66, "1 eV": 56, "1.25 eV": 36, "1.5 eV": 28, "2 eV": 17, "3 eV": 11, "5 eV": 5.8}, "plasmonic_quality_−ε1/ε2_at_633_nm": 0.47, "colour_CIELAB": {"L*": 81, "a*": 1, "b*": 7, "C*": 7}, "sunlight_absorbed_by_an_opaque_piece_percent": 36, "daylight_through_a_10_nm_film_percent": 28, "width_of_hyperbolic_range_eV": 0.0, "absorption_of_a_small_sphere_in_water_um2_per_um3": {"400 to 700 nm": 20, "700 to 1350 nm": 4.1}, "mean_interband_ε2_from_800_to_2500_nm": 51}, "ground_state": {"method": "r²SCAN", "program": "dft", "energy_above_hull_meV_per_atom": 67, "magnetic_order": "none"}, "notes_on_the_results": {"notes": ["The free electrons' plasma energy is 3.93 eV (3.9 across c and 4.0 along c). The mean ε₁ first rises through zero at 6.84 eV, but with an ε₂ of 3.6 that is too damped to count as a plasmon. With such a loss a zero counts only if its width is under a fifth of its energy, and this one's width is more than that energy. The mean ε has no plasmon up to 24 eV.", "The mean ε₂ of the transitions between bands is already over 1 at 0.3 eV, the lowest energy that is looked at, so no onset is given.", "The absorption of a small sphere of it in water has no strong, clear peak between 0.5 and 5 eV, but rises to 75 μm² per μm³ by 5 eV. The sphere's plasmon needs ε₁ near −3.5 and a small ε₂.", "From 6.74 eV to 7.00 eV, ε₁ is negative for one polarisation and positive for another, and that is the widest of several such stretches. But to count as hyperbolic it has to be larger in size than ε₂ in both, and no such range is 0.05 eV wide. Within that stretch it comes nearest at 6.79 eV, where ε is −0.12 + 3.8i across c and 0.10 + 3.3i along c."]}, "run_times": {"this_property": ["r²SCAN single point with independent-particle optics (8 atoms, 8×8×8 k-mesh, 135 bands, k·p interpolation between the k-points): 1.7 min on 4 vCPUs (AMD EPYC)."]}}